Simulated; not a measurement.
{"formula": "Mn2NiPd6", "space_group": "Fmmm", "property": "magnetic ground state among collinear orders", "method": {"name": "r²SCAN", "program": "dft", "known_error": "On metals of V to Ni other than oxides and halides in our tests, it told rightly whether a magnet has a net moment or is an antiferromagnet in 82 of 96, made strong magnets' net moments 14% too large on average, and gave moments to 13 of 22 that have no magnetic order. Its competing phases and elements may have used any of our builds. Put on one zero, their energies agreed within 0.13 meV per atom in nine of ten, but about one magnetic run in fifty ended in another state."}, "notes": ["The moments are spins alone, and a site's is that within a sphere whose radius is about 0.4 of its atom's shortest bond.", "A label such as Pd1 counts that element's sites, in the structure's order.", "Plain r²SCAN's moments in the antiferromagnetic metals that we tested were about right where the measured ones are large, but 1 to 2 μB too high where those are about 2 μB or less. Plain r²SCAN also gives moments, small or large, to many metals that have no magnetic order."], "caution": "Some of these results are doubtful; see the notes after them.", "structure": {"cell": {"a": 3.909, "b": 11.243, "c": 11.77}, "sites": [["Mn", "8i", 0, 0, 0.3387], ["Ni", "4a", 0, 0, 0], ["Pd", "8h", 0, 0.3392, 0], ["Pd", "16m", 0, 0.1595, 0.1664]], "relaxed_in": "r²SCAN", "starting_structure": "a calculated one from the Alexandria database"}, "values": {"magnetic_order": "antiferromagnetic", "kind_of_order_is_decided_in_this_method": false, "net_moment_μB_per_formula_unit": 0.0, "site_moments_μB": {"Mn": [4.03, -4.03], "Ni": [0.9, -0.9], "Pd1": [0.18, -0.18], "Pd2": [0.06, -0.06]}, "list_of_orders": [{"order": "the ground state's order (spins opposed in all of the Mn–Mn pairs at 2.90 Å, none at 3.73 Å and all at 5.97 Å)", "energy_meV_per_magnetic_atom": -19.6}, {"order": "spins opposed in all of the Mn–Mn pairs at 2.90 Å, none at 3.73 Å and none at 5.97 Å", "energy_meV_per_magnetic_atom": -16.8}, {"order": "spins opposed in all of the Mn–Mn pairs at 2.90 Å, all at 3.73 Å and none at 5.97 Å", "energy_meV_per_magnetic_atom": -15.9}, {"order": "spins opposed in none of the Mn–Mn pairs at 2.90 Å, none at 3.73 Å and all at 5.97 Å", "energy_meV_per_magnetic_atom": -1.2}, {"order": "parallel spins", "energy_meV_per_magnetic_atom": 0}]}, "ground_state": {"method": "r²SCAN", "program": "dft", "energy_above_hull_meV_per_atom": 34}, "notes_on_the_results": {"notes": ["By their coarse meshes of k-points, the list's energies can be several meV off.", "The magnetic order is undecided, since the lowest states are too close to rank with confidence. One of them has a net moment of 1.2 μB per formula unit, and the values are for another. Spins are parallel out to 2.72 Å, and opposed in all of the Mn–Mn pairs at 2.86 Å and in none at 3.80 Å. The spins form (011) layers 1.4 Å apart, three up and three down.", "This is the lowest state found from 11 collinear starts. The list's distances and energies, per Mn or Ni atom, are from rougher runs with fewer k-points, on the structure relaxed from parallel spins. With the two compared states relaxed and with the full k-points, this state lies 21 meV per Mn or Ni atom below parallel spins. The list leaves out further states, from +11.9 up."]}}